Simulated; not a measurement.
{"formula": "Ag2CdGeSe4", "space_group": "I-42m", "property": "point defect", "of": {"defect": "Al on Ge's site"}, "method": {"name": "HSE06 supercell at one k-point, with the atoms held where r²SCAN+rVV10 left them after a search in PBEsol, and corrected for its size", "program": "VASP 6.6.1, with our DFT code for the band gap and the permittivities, our DFT code for the step to the valence-band top, and pydefect 0.10.1 for the correction", "known_error": "Only two deep acceptors' levels were checked, which were 0.06 and 0.13 eV deeper than measured. Any check of this hybrid's levels against measurement, here or in the notes, used r²SCAN's step from the supercell's highest filled level to the valence-band top. None was repeated with the hybrid's own step, which is used here. That step is calculated in our DFT code, and is taken to be the same in VASP."}, "notes": ["Charges from +1 to −1 were calculated, in a supercell of 48 atoms whose images lie 11.1 Å apart. There, at one mean-value k-point, away from Γ, VASP relaxed nine defect structures with PBEsol, and then, with r²SCAN+rVV10, the best at each charge that the defect held. A relaxation stops, often at its first step in the second functional, once it is predicted to gain under 4 meV more in the first or 8 meV in the second, and that gain is counted. One that runs out of steps may have up to 50 meV left. The size correction (after Kumagai and Oba) uses a static permittivity of 10.2 to 11.7 by axis, from our DFT code's perturbation theory with r²SCAN. That functional gives this crystal a direct gap of only 0.32 eV, so the permittivity is a rough one, from a coarse k-mesh that avoids the points of high symmetry.", "Only the nearest neighbours are listed, so longer bonds may be left out.", "The remaining notes are on the crystal's structure and ground state.", "r²SCAN+rVV10 puts Cu's and Ag's filled d levels too high, so such a compound's gap is typically 0.6 to 1.1 eV too narrow, and can close."], "caution": "Some of these results are doubtful; see the notes after them.", "values": {"host_band_gap_eV": 0.88, "stable_charges": [0, -1], "transition_levels": [{"charges": "0/-1", "above_valence_band_eV": null, "below_conduction_band_eV": null}]}, "structure": {"cell": {"a": 5.856, "c": 12.126}, "sites": [["Ag", "4d", 0, 0.5, 0.25], ["Cd", "2a", 0, 0, 0], ["Ge", "2b", 0, 0, 0.5], ["Se", "8i", 0.2286, 0.2286, 0.3812]], "relaxed_in": "r²SCAN+rVV10", "starting_structure": "a calculated one, made by putting other elements into a structure from the Materials Project or the Crystallography Open Database and relaxing it with the learned potential PET-OMat"}, "ground_state": {"method": "r²SCAN+rVV10", "program": "our DFT code", "energy_above_hull_meV_per_atom": 21, "magnetic_order": "none"}, "notes_on_the_results": {"notes": ["VASP then ran HSE06 on three of the defect's structures and on the perfect cell, with the atoms held. Those are the states that were stable in r²SCAN or might become so, and the hybrid hasn't tested any other charge. The valence-band top is the perfect cell's highest level, moved by HSE06's own step from its k-point to the true top, and the gap of 0.9 eV is HSE06's by our DFT code. The step from the perfect cell's highest filled level to the valence-band top is 0.25 eV, by two HSE06 runs in our DFT code on r²SCAN+rVV10's structures: the perfect supercell at its one k-point, and the crystal's own cell on a k-mesh. Having only one k-point shifts that level, usually downwards through the exact exchange, and counting the step from it cancels that error.", "A carrier is widely spread in the hybrid. In so small a cell its exchange with itself and the size correction then make its level too deep, so that isn't settled. In our tests such acceptors came out 0.15 to 0.35 eV deeper than measured.", "As the Fermi level rises through the gap, the defect's charge goes from 0 to −1. (0/−1) isn't settled, and came out 0.07 eV above the valence-band top and 0.81 eV below the conduction-band bottom. No positive state was found to be stable in the gap (though the crossing (+1/0) lies only 0.25 eV inside the valence band).", "Counting from the valence-band top, the study from r²SCAN+rVV10's energies, in the same gap, has (0/−1) shallow, about 0.053 eV from the valence-band top by a hydrogen-like model.", "At a charge of −1, it has 4 Se at 2.37 Å, where Ge had 4 Se at 2.38 Å. At a charge of 0, with one unpaired electron and 48% of the atoms' spin on six Se, it has 4 Se at 2.38 Å, where Ge had 4 Se at 2.38 Å.", "At a charge of 0 a carrier has a wide orbital, which in so small a cell gains up to 0.10 eV too much by exchange with itself, so it may be bound that much less."]}, "run_times": {"this_property": ["Our DFT code, r²SCAN single point, 2 runs (8 atoms): 10 s (75 k-points) and 18 s (200 k-points) on 4 vCPUs (AMD EPYC).", "Our DFT code, r²SCAN single point with band energies, 3 runs (8 atoms): from 12 s (147 k-points, bands at 3 k-points) to 26 s (147 k-points, bands at 70 k-points) on 4 vCPUs (AMD EPYC), summing to 50 s.", "Our DFT code, HSE06 single point with band energies (8 atoms, 75 k-points, bands at 1 k-point): 52 s on 16 vCPUs (AMD EPYC).", "Our DFT code, HSE06 single point (8 atoms, 75 k-points): 32 s on 16 vCPUs (AMD EPYC).", "Our DFT code, r²SCAN DFPT permittivity and Born charges with their ground state (8 atoms, 75 k-points): 15 min on 4 vCPUs (AMD EPYC).", "Our DFT code, r²SCAN DFPT Γ-point phonons with their ground state (8 atoms, 75 k-points): 15 min on 16 vCPUs (AMD EPYC).", "pydefect, finite-size charge corrections, 11 runs: 2 to 3 s each on 4 vCPUs (AMD EPYC), summing to 27 s.", "Our DFT code, HSE06 single point of the perfect supercell for the step to the valence-band top (48 atoms, 1 k-point): 18 s on 16 vCPUs (Intel Xeon).", "Our DFT code, HSE06 single point with band edges for the step to the valence-band top (8 atoms, 100 k-points): 39 s on 16 vCPUs (Intel Xeon).", "Its runs, timed or not, include those on the perfect crystal, and the semilocal search for the defect's structures."]}}